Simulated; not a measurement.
{"formula": "TaW7", "space_group": "P4/mmm", "property": "dilute substitutional solute", "of": {"solute": "Al"}, "method": {"name": "r²SCAN supercell, relaxed in a fixed cell and corrected for its strain", "program": "dft", "known_error": "In pure non-magnetic metals, plain r²SCAN missed 22 measured heats of solution by 0.13 eV on average and up to 0.5, 32 changes of volume by 0.6 Å³ and up to 3.8, with transition metals' the worst, and 18 bindings with a vacancy by 0.07 eV and up to 0.2, and all three heats at saturation were 0.3 to 0.7 eV too high; no compound was checked."}, "notes": ["One atom of Al took the place of one of Ta or W in a supercell of 64 atoms that repeats every 11.0 Å, and the atoms were relaxed in the fixed cell. Each of five unlike sites was calculated.", "An element's sites are numbered in the order in which the structure lists them.", "The values leave out spin–orbit coupling."], "values": {"replaces": "Ta", "heat_of_solution_from_its_element_eV": 0.23, "chemical_potential_of_the_replaced_atom_for_that_heat_from_its_element_eV": -0.45, "heat_of_solution_at_saturation_eV": 0.57, "change_of_volume_Å3_per_solute_atom": -3.0}, "structure": {"cell": {"a": 4.498, "c": 6.374}, "sites": [["Ta", "1a", 0, 0, 0], ["W", "1b", 0, 0, 0.5], ["W", "1c", 0.5, 0.5, 0], ["W", "1d", 0.5, 0.5, 0.5], ["W", "4i", 0, 0.5, 0.2524]], "relaxed_in": "r²SCAN", "starting_structure": "a calculated one from the Open Quantum Materials Database"}, "ground_state": {"method": "r²SCAN", "program": "dft", "energy_above_hull_meV_per_atom": 2, "magnetic_order": "none"}, "notes_on_the_results": {"notes": ["Its heat of solution on Ta is 0.23 eV, counted from fcc Al (space group Fm-3m). That is for the growth of the host that favours the solute most, with a chemical potential, counted from the element at 0 K, of −0.45 eV for Ta, in equilibrium with elemental W and solid TaW₅ from Alexandria. The heat would be 0.26 eV on W4, 0.28 eV on W2, 0.45 eV on W3 and 0.65 eV on W1, in the growth that favours each. At saturation the heat on Ta is 0.57 eV, with chemical potentials, counted from the elements at 0 K, of −0.34 eV for Al and −0.45 eV for Ta, in equilibrium with elemental W, solid TaW₅ from Alexandria and solid TaAl₃ from the Materials Project. That heat depends on how stable solid TaW₅ really is, for which only a predicted structure was used. The higher the heat at saturation, the less dissolves.", "With the Al on Ta, relaxing moves the nearest atoms: 14 W by 0.01 Å inwards on average. The Al stays on the site, and as nearest neighbours has 14 W at 2.77 to 3.15 Å. By the cell's stress and the host's bulk modulus, each atom of Al would shrink the crystal by 3.0 Å³, or 19% of a mean atom's volume. This state has no moments, and no run started with one on the solute.", "On W4 the Al would change the volume by −1.2 Å³, and has 12 W at 2.76 to 3.22 Å and 2 Ta at 2.79 Å. On W2 it would change the volume by −1.2 Å³, and has 10 W at 2.79 to 3.16 Å and 4 Ta at 3.14 Å. On W3 it would change the volume by −1.3 Å³, and has 14 W at 2.77 to 3.15 Å. On W1 it would change the volume by −1.3 Å³, and has 12 W at 2.77 to 3.15 Å and 2 Ta at 3.14 Å.", "No site between the atoms was calculated. Each cell was relaxed again after the Al had been pushed 0.3 Å off its place, so that no symmetry could hold it. That gained no more than 0.02 eV. A lower form may still have been missed. Zero-point motion and the entropy of vibrations are left out."]}, "run_times": {"this_property": ["Choice of a supercell: 4 s on 16 vCPUs (AMD EPYC).", "r²SCAN single point (8 atoms, 1,536 k-points): 15 s on 4 vCPUs (AMD EPYC 9R45).", "r²SCAN single point, 2 runs (8 atoms, 1,536 k-points): 27 to 29 s each on 4 vCPUs.", "r²SCAN single point, 10 runs (64 atoms): from 39 s (3×3×3 k-mesh, spin-polarised) to 3.0 min (192 k-points) on 16 vCPUs (AMD EPYC), summing to 12 min.", "r²SCAN relaxation in a fixed cell, 15 runs (64 atoms, 3×3×3 k-mesh): from 22 s (3 steps) to 2.2 min (5 steps) on 16 vCPUs (AMD EPYC), summing to 17 min.", "Together these used 7.9 vCPU-hours.", "Its runs, timed or not, include those on the perfect crystal, but not any shared ones behind its elements' energies and its competing phases."]}}